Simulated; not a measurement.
{"formula": "Ca3Al2Si3O12", "space_group": "Ia-3d", "property": "the elastic constants, and the bulk, shear and Young's moduli", "method": {"name": "small strains, starting from the crystal as relaxed in optB86b-vdW", "program": "VASP 6.6.1", "run_in": "optB86b-vdW", "as_run": ["VASP strained the relaxed crystal, in optB86b-vdW."], "in_general": "The cell is strained slightly along each independent direction, its atoms are relaxed, and the elastic constants are read from the stresses, in the ground state's own method and magnetic order. The moduli are Hill's means for a dense polycrystal at 0 K. They say how a perfect crystal gives at first, and nothing of when it yields or breaks. Our DFT code, VASP or ABINIT gives the forces and stresses, and our own scripts fit the constants to them. Outside our DFT code they also relax the atoms, and they correct VASP's stress for its cutoff."}, "notes": ["VASP strained the relaxed crystal, in optB86b-vdW."], "structure": {"cell": {"a": 11.881}, "sites": [["Ca", "24c", 0.125, 0, 0.25], ["Al", "16a", 0, 0, 0], ["Si", "24d", 0.375, 0, 0.25], ["O", "96h", 0.0378, 0.0461, 0.6512]], "relaxed_in": "optB86b-vdW", "starting_structure": "a measured one from the Crystallography Open Database"}, "values": {"bulk_modulus_in_GPa": 162, "shear_modulus_in_GPa": 102, "Young's_modulus_in_GPa": 253}, "notes_on_the_results": {"notes": ["Elastic constants in GPa (atoms relaxed under strains of about 1%): C₁₁ = 308, C₁₂ = 89.3, C₄₄ = 97.6.", "A polycrystal, by Hill's mean: bulk modulus 162 GPa, shear modulus 102 GPa, Young's modulus 253 GPa, Poisson's ratio 0.24."]}, "run_times": {"this_calculation": ["The learned potential PET-OMat, finite-difference Hessian to precondition DFT's relaxation, 2 runs (80 atoms): 22 to 23 s each on 4 vCPUs (AMD EPYC).", "VASP, optB86b-vdW relaxation in a fixed cell for the elastic constants, 2 runs (80 atoms, 3×3×3 k-mesh, 3 steps): 24 to 30 min each on 32 vCPUs (AMD EPYC).", "Together these used 29 vCPU-hours."]}}